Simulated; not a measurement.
{"formula": "Ti3GeC2", "space_group": "P6_3/mmc", "property": "Bader charges", "method": {"name": "r²SCAN, with Bader's analysis of the density", "program": "our DFT code", "known_error": "In our tests on over 100 crystals, our DFT code's and VASP's mean charges of an element differed by 0.01 e in the median, and by about 0.3 e at most, in perchlorates, where our DFT code's match a calculation with all the electrons."}, "notes": ["Sites are numbered by element in the order of the structure's list, and are given only where an element's atoms differ by 0.05 e or more.", "A Bader charge is not an oxidation state: in a salt it's usually smaller, and in an alloy it also counts how the atoms share the space.", "Our own script averages the atoms' charges, and gives any maximum of the density on a bond between two like atoms of a non-metal or metalloid to those atoms.", "Electrons between the atoms, as in an electride, count as an atom's unless the density has a maximum there."], "structure": {"cell": {"a": 3.09, "c": 17.803}, "sites": [["Ti", "2a", 0, 0, 0], ["Ti", "4f", "1/3", "2/3", 0.1328], ["Ge", "2b", 0, 0, 0.25], ["C", "4f", "1/3", "2/3", 0.572]], "relaxed_in": "r²SCAN", "starting_structure": "a calculated one from the Materials Project"}, "values": {"mean_charges_e": {"Ti": 1.63, "Ge": -1.0, "C": -1.94}, "charges_of_unlike_sites_e": {"Ti1": 1.75, "Ti2": 1.57}, "mean_basin_volumes_Å3": {"Ti": 8.7, "Ge": 21.6, "C": 12.9}}, "ground_state": {"method": "r²SCAN", "program": "our DFT code", "energy_above_hull_meV_per_atom": 0, "magnetic_order": "none"}, "run_times": {"this_property": ["Our DFT code, r²SCAN single point with Bader charges (12 atoms, 768 k-points): 9 s on 4 vCPUs (AMD EPYC)."]}}